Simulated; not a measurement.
{"formula": "Ba2U3S8", "space_group": "C2/m", "property": "electric field gradients and quadrupole couplings", "method": {"name": "r²SCAN+rVV10", "program": "dft", "known_error": "In our tests on 74 crystals, none a known magnet or with a U, 83 quadrupole couplings lay typically 10% from the measured ones, but small ones can be far off, and in four salts with nearly degenerate d orbitals Fe's Mössbauer splittings were mostly 1.6 to 3 times too large."}, "notes": ["The gradients are for atoms at rest. Vzz is the tensor's principal value of largest size. A coupling is the size of eQVzz/h, for the isotope's tabulated quadrupole moment Q (Stone, IAEA, INDC(NDS)-0833, 2021). A site's number counts its element's sites in the structure's order.", "Spin–orbit coupling is left out, which can move the gradients at and beside U. In our tests it moved some heavy elements' by next to nothing, and Bi's in Bi₂Se₃ by over half.", "The gradients are those of the magnetic state, whose order, uneven filling of the orbitals or slight distortion can give a site a gradient or an asymmetry that the structure's symmetry forbids. Where it makes a site's atoms differ, the largest is given. An NQR line leaves out the hyperfine field of that order, which would split it.", "The remaining notes are on the crystal's structure and ground state.", "A partly filled 5f shell has several states in r²SCAN, and a calculation can end in one that is up to 0.1 eV per atom above the lowest, with another gap and another ranking of the magnetic orders.", "The ground state's moments on uranium are the spins alone, without the orbital moments that spin–orbit coupling brings. The real moments on uranium, and their order, may be quite different, or they may vanish.", "r²SCAN puts the filled 5f levels of uranium too high and the empty ones too low, which can close a gap, and then makes its magnetic order unreliable.", "r²SCAN+rVV10 can give a metal moments that are too large, or that the real one lacks, and can choose the wrong order."], "caution": "Some of these results are doubtful; see the notes after them.", "structure": {"cell": {"a": 14.746, "b": 8.241, "c": 6.979, "beta": 110.07}, "sites": [["Ba", "4i", 0.2755, 0, 0.8395], ["U", "2a", 0, 0, 0], ["U", "4h", 0, 0.2581, 0.5], ["S", "4i", 0.1013, 0, 0.41], ["S", "4i", 0.3877, 0, 0.5348], ["S", "8j", 0.1078, 0.2208, 0.8966]], "relaxed_in": "r²SCAN+rVV10", "starting_structure": "a calculated one from the Alexandria database"}, "values": {"sites": {"Ba": {"Vzz_1e21_V_per_m2": -5.16, "asymmetry": 0.05, "isotope": "137Ba", "quadrupole_coupling_size_MHz": 29.4, "highest_NQR_line_MHz": 14.7}, "U1": {"Vzz_1e21_V_per_m2": null}, "U2": {"Vzz_1e21_V_per_m2": null}, "S1": {"Vzz_1e21_V_per_m2": 1.25, "asymmetry": 0.52, "Vzz_axis": "along b", "isotope": "33S", "quadrupole_coupling_size_MHz": 2.1, "highest_NQR_line_MHz": 1.1}, "S2": {"Vzz_1e21_V_per_m2": -0.76, "asymmetry": 0.35, "Vzz_axis": "at 49° to its shortest bond (to U)", "isotope": "33S", "quadrupole_coupling_size_MHz": 1.27, "highest_NQR_line_MHz": 0.647}, "S3": {"Vzz_1e21_V_per_m2": -1.21, "asymmetry": 0.28, "Vzz_axis": "at 45° to its shortest bond (to U)", "isotope": "33S", "quadrupole_coupling_size_MHz": 2.04, "highest_NQR_line_MHz": 1.03}}}, "ground_state": {"method": "r²SCAN+rVV10", "program": "dft", "energy_above_hull_meV_per_atom": 87, "magnetic_order": "ferromagnetic", "kind_of_order_is_decided_in_this_method": false}, "notes_on_the_results": {"notes": ["In 10²¹ V/m², Vzz comes out as −15.7 (asymmetry 0.12) at U1 and +16.1 (asymmetry 0.42) at U2. That isn't given as a value, since the f shell may be partly filled, and this calculation can't be relied on for which of its orbitals are filled.", "By Löwdin's projections, S1's p orbital along the axis of Vzz holds 1.51 electrons, and the two across it 1.53 each on average; S2's p orbital along the axis of Vzz holds 1.52 electrons, and the two across it 1.54 each on average; S3's p orbital along the axis of Vzz holds 1.55 electrons, and the two across it 1.53 each on average. These counts move charge from anions to cations, so they compare only between sites with like neighbours, and to about 0.03 electron. In our tests an imbalance of under 0.2 electron followed the gradient poorly.", "At Ba, a coarser mesh of k-points may change the gradient by up to a quarter, or by 0.04 × 10²¹ V/m² where it is small.", "The remaining notes are on the crystal's structure and ground state.", "The magnetic order is undecided, since the lowest states are too close to rank with confidence."]}, "run_times": {"this_property": ["r²SCAN+rVV10 single point with electric field gradients, 2 runs (13 atoms, spin-polarised): 2.8 min (216 k-points) and 4.5 min (512 k-points) on 16 vCPUs (Intel Xeon).", "r²SCAN+rVV10 single point (13 atoms, 216 k-points, spin-polarised): 4.1 min on 16 vCPUs (Intel Xeon).", "Together these used 3.0 vCPU-hours."]}}